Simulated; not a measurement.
{"formula": "Mg6SiO8", "space_group": "Fm-3m", "property": "lattice thermal conductivity", "of": {"temperature_K": 300}, "method": {"name": "the phonons' Boltzmann equation with three-phonon, four-phonon and isotope scattering, and wave-like tunnelling between branches, on forces from r²SCAN", "program": "The DFT code, phono3py 4.13 and FourPhonon 1.3, with our own scripts for the force constants", "known_error": "In our test of r²SCAN near 300 K on 44 crystals that are bonded in three dimensions, it lay typically 13% above single crystals' measured values and 50% above polycrystals', and one in ten was off by a factor of 2."}, "notes": ["The crystal is taken as perfectly ordered, and any mixing of its elements on one kind of site, as in a solid solution, would usually lower the conductivity, and greatly if their masses differ widely.", "The conductivity is a mean over directions, for the perfect lattice as it is at 0 K, whether or not that survives to this temperature.", "The force constants were fitted to the forces in 42 randomly displaced supercells, with Born charges found by perturbation theory with r²SCAN.", "The strongest bonds set the cubic forces' share, which says little of a loosely held atom.", "The carriers' medians are weighted by the heat that each mode carries, and that of the free path needn't be the product of the other two. These medians follow whichever modes still carry the heat, so more scattering can raise them.", "Branches are counted from the lowest at each wavevector.", "The phonons' mesh has 729 wavevectors, and a listed mode's share of the heat is that of all its equivalent wavevectors together. The modes nearest Γ also stand for the longer waves that the mesh misses, so their shares, and those of the lowest frequencies, depend on the mesh.", "Tunnelling between branches is in the conductivity, and is left out of the shares of the heat and of the medians.", "The grains' walls are taken to scatter every phonon.", "An element's sites are numbered in the order in which the structure lists them.", "Wavevectors q are in the reciprocal axes of the conventional cell.", "The remaining notes are on the crystal's structure and ground state.", "The gap in r²SCAN is typically 20 to 30% too narrow, by our tests."], "structure": {"cell": {"a": 8.307}, "sites": [["Mg", "24d", 0, 0.25, 0.25], ["Si", "4a", 0, 0, 0], ["O", "8c", 0.25, 0.25, 0.25], ["O", "24e", 0.2188, 0, 0]], "relaxed_in": "r²SCAN", "starting_structure": "a calculated one from the Alexandria database"}, "values": {"conductivity_W_per_m_K": 17, "isotopically_pure_conductivity_W_per_m_K": 18, "conductivity_in_100_nm_grains_W_per_m_K": 11, "frequency_below_which_heat_is_carried_in_100_nm_grains_cm-1": {"50%": 167, "90%": 391}, "percent_of_heat_by_the_lowest_three_branches_in_100_nm_grains": 68, "lattice_thermal_diffusivity_mm2_per_s": 5.6, "isochoric_heat_capacity_MJ_per_m3_K": 3.02, "heat_carriers": {"median_free_path_nm": 42, "median_speed_km_per_s": 5.6, "median_lifetime_ps": 7.2, "percent_of_heat_capacity_that_carries_half_the_heat": 0.93}, "frequency_below_which_heat_is_carried_cm-1": {"50%": 132, "90%": 332}, "percent_of_heat_by_frequency_cm-1": {"0 to 100": 38, "100 to 150": 21, "150 to 200": 17, "200 to 250": 6, "250 to 300": 6, "300 to 350": 4, "350 to 400": 3, "400 to 450": 2, "over 450": 4}, "percent_of_heat_by_branch": {"1": 19, "2": 33, "3": 27, "4": 2, "5": 1, "6": 3, "7 to 45": 16}, "modes_that_carry_the_most_heat": [{"branch": 3, "at": "q = (1/9, 1/9, 1/9)", "equivalent_wavevectors": 8, "frequency_cm-1": 76, "speed_km_per_s": 9.7, "lifetime_ps": 34, "percent_of_heat": 11.1}, {"branch": 2, "at": "q = (2/9, 2/9, 0)", "equivalent_wavevectors": 12, "frequency_cm-1": 78, "speed_km_per_s": 6.2, "lifetime_ps": 29, "percent_of_heat": 4.5}, {"branch": 2, "at": "q = (2/9, 0, 0)", "equivalent_wavevectors": 6, "frequency_cm-1": 55, "speed_km_per_s": 6.0, "lifetime_ps": 47, "percent_of_heat": 4.2}, {"branch": 1, "at": "q = (2/9, 0, 0)", "equivalent_wavevectors": 6, "frequency_cm-1": 55, "speed_km_per_s": 6.0, "lifetime_ps": 47, "percent_of_heat": 4.2}, {"branch": 3, "at": "q = (1/3, 1/9, 1/9)", "equivalent_wavevectors": 24, "frequency_cm-1": 138, "speed_km_per_s": 8.8, "lifetime_ps": 5.6, "percent_of_heat": 3.2}, {"branch": 2, "at": "q = (4/9, 2/9, 0)", "equivalent_wavevectors": 24, "frequency_cm-1": 122, "speed_km_per_s": 5.9, "lifetime_ps": 13, "percent_of_heat": 2.9}, {"branch": 3, "at": "q = (2/9, 2/9, 0)", "equivalent_wavevectors": 12, "frequency_cm-1": 119, "speed_km_per_s": 8.9, "lifetime_ps": 8.8, "percent_of_heat": 2.8}, {"branch": 2, "at": "q = (1/3, 1/9, 1/9)", "equivalent_wavevectors": 24, "frequency_cm-1": 87, "speed_km_per_s": 5.6, "lifetime_ps": 12, "percent_of_heat": 2.7}], "heat_capacity_weighted_anharmonic_linewidth_percent_of_frequency": 1.0, "cubic_forces_at_classical_thermal_displacements_percent_of_harmonic": 12, "four_phonon_percent_of_heat_carrying_phonons_scattering": 3, "tunnelling_percent_of_conductivity": 4}, "ground_state": {"method": "r²SCAN", "program": "dft", "energy_above_hull_meV_per_atom": 45, "magnetic_order": "none"}, "notes_on_the_results": {"notes": ["The conductivity would be 3% higher without four-phonon scattering, and unchanged in the relaxation-time approximation.", "Our own correction for the longest sound waves, which phono3py's mesh samples poorly, gives 13% of the conductivity.", "Tunnelling isn't calculated again for the mean values without four-phonon scattering, with one isotope of each element and in grains, but is held at 0.74 W/(m K).", "By the fitted force constants, the lowest optical mode at Γ is 221 cm⁻¹, with 97% of its kinetic energy on Mg; and the lowest mode of the waves that double the cell, at L, is 155 cm⁻¹, moving the atoms mostly across the wavevector, with 50% of its kinetic energy on Mg, 38% on O (30% on O2) and 12% on Si.", "A separate calculation of its harmonic spectrum, by frozen waves, found no imaginary mode at its own wavevectors."]}, "run_times": {"this_property": ["Drawing of randomly displaced supercells: 1 s on 4 vCPUs (Intel Xeon).", "r²SCAN single point, 36 runs: from 5 s (60 atoms, 9 k-points) to 18 s (75 atoms, 2×2×2 k-mesh) on 16 vCPUs (AMD EPYC), summing to 6.4 min.", "r²SCAN single point, 10 runs (45 atoms): from 16 s to 24 s (both of those: 12 k-points) on 4 vCPUs (AMD EPYC), summing to 3.3 min.", "r²SCAN DFPT permittivity and Born charges with their ground state (15 atoms, 4×4×4 k-mesh, further k-points of its own for the field's response): 9 s on 4 vCPUs (AMD EPYC 9R45).", "phono3py and FourPhonon, phonon Boltzmann transport with three-phonon scattering and randomly sampled four-phonon processes, after a fit of force constants to given forces (15 atoms, 729 three-phonon q-points): 99 s on 16 vCPUs (Intel Xeon).", "Together these used 2.4 vCPU-hours."]}}